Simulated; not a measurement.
{"material": "amorphous Ta₂Zr₂O₉ on Ge", "family": "amorphous insulators on silicon, germanium and other cubic channels", "design": {"channel": "Ge", "host": "Ta", "guest": "Zr", "share": 0.5, "nitrogen": 0}, "what": "one periodic stack of amorphous Ta₂Zr₂O₉ and Ge(001), with two interfaces", "formula": "Ta18Zr18Ge88O97", "method": "A stack is periodic, with two abrupt interfaces on Ge(001), and has no native oxide, interlayer, hydrogen or fixed charge. The insulator has just enough extra anions to take the electrons of the faces' cut bonds. The insulator was melted and quenched between the faces by the learned potential PET-MAD, with every mass set to 25 u, under restraints that keep the channel whole, its back bonds free of anions, the anions apart and the film unpolarised. Then r²SCAN relaxed it for up to about eight steps at one k-point, with the channel's inner planes held, and lined up the two sides by the potentials at their atoms. The insulator's edges are medians over 6 cells of the glass alone, which PET-MAD quenched and r²SCAN relaxed. They are from PBE0 with 1/ε∞ of exact exchange, in one snapshot of PET-MAD's zero-point and 300 K vibrations. The channel's edges are HSE06's at r²SCAN's lattice, with the valence edge raised as spin–orbit coupling raises r²SCAN's. The code is our DFT code, but for the channel's lattice and spin–orbit shift and the glass's ε∞, which are VASP's.", "check_against_measurements": {"summary": "This method failed its check, against internal photoemission from one group on 12 channels and photoemission from seven groups on silicon. Between channels, a change in the insulator's conduction edge over the channel's valence edge was 0.68 eV off (root mean square), where 0.5 was allowed and predicting no change gives 0.70. A change of insulator was 0.69 eV off for electrons, against 0.64, and 0.87 for holes, against 0.92. Without silica, both were about twice as far off as predicting no change. Against internal photoemission, the conduction edges of insulators other than silica lay 0.5 eV too low on silicon, on average, and 0.5 eV too high on germanium. Barriers for holes were 0.7 eV too high on average, and Al₂O₃'s and HfO₂'s on silicon 0.9 to 2.3 eV too high. Nine of the alloy channels weren't compared, SiGe among them. The channel's gap, which the barrier for electrons subtracts, is unchecked, as are the density, the permittivity and the bonds.", "properties": {}}, "caveats": ["The potential feels no long-range field, and it sets where the ions near the interface end up, and so the interface's dipole. Melting eight pairs again in r²SCAN moved their mean barriers by up to 0.7 eV, and the standard errors leave that out.", "A stack has a gap if r²SCAN gives it over 0.3 eV at its one k-point. The others are averaged in, and the mean is unsound if they are the majority.", "By our own rule, a cell is partly crystallised if its cations' strongest Bragg peak is over half a perfect crystal's. Glassy ones have 0.15 to 0.4 of it, and some lie between.", "The hybrid's gaps of these glasses can miss those of real films by about 2 eV either way. Silica's is 9.9 eV against a measured 8.9 (Afanas'ev and Stesmans, 2000)."], "this_stack": {"electron_barrier_ev": 1.507, "hole_barrier_ev": 3.424, "r2scan_gap_at_one_k_point_ev": 0.951}, "mean_of_all_stacks": {"electron_barrier_ev": 1.91, "hole_barrier_ev": 3.024, "percent_with_a_gap": 100.0}, "partly_crystallised": false, "strongest_bragg_peak_of_the_cations": 0.192, "mean_atom_of_the_channel_faces": {"bonds_to_insulator_anions": 2.188, "bonds_to_insulator_cations": 0.0, "bonds_along_the_face": 0.0, "share_with_under_four_bonds": 0.0}, "largest_force_left_ev_angstrom": 0.073, "quench_ps": 14.1, "structure_from_learned_potential": {"lattice_angstrom": [[11.361, 0.0, 0.0], [0.0, 11.361, 0.0], [0.0, 0.0, 31.607]], "sites_fractional": [["Ge", 0.0237, 0.0337, 0.4431], ["Ge", 0.2305, 0.2345, 0.4461], ["Ge", 0.0238, 0.5347, 0.4509], ["Ge", 0.2385, 0.7394, 0.4515], ["Ge", 0.5343, 0.0239, 0.4473], ["Ge", 0.7382, 0.2374, 0.4497], ["Ge", 0.5261, 0.5221, 0.4453], ["Ge", 0.7451, 0.7243, 0.4469], ["Ge", 0.1251, 0.3843, 0.4059], ["Ge", 0.3794, 0.1255, 0.4052], ["Ge", 0.1319, 0.8798, 0.4051], ["Ge", 0.377, 0.6311, 0.4053], ["Ge", 0.6306, 0.3756, 0.4037], ["Ge", 0.8787, 0.1377, 0.4021], ["Ge", 0.6372, 0.8752, 0.4051], ["Ge", 0.884, 0.625, 0.4015], ["Ge", 0.0036, 0.2605, 0.3591], ["Ge", 0.2554, 0.0011, 0.3599], ["Ge", 0.005, 0.7565, 0.3596], ["Ge", 0.2538, 0.5031, 0.3605], ["Ge", 0.5016, 0.2526, 0.3601], ["Ge", 0.7561, 0.0035, 0.3597], ["Ge", 0.5029, 0.7556, 0.3606], ["Ge", 0.7544, 0.5, 0.3591], ["Ge", 0.125, 0.125, 0.3145], ["Ge", 0.375, 0.375, 0.3145], ["Ge", 0.125, 0.625, 0.3145], ["Ge", 0.375, 0.875, 0.3145], ["Ge", 0.625, 0.125, 0.3145], ["Ge", 0.875, 0.375, 0.3145], ["Ge", 0.625, 0.625, 0.3145], ["Ge", 0.875, 0.875, 0.3145], ["Ge", 0.0, 0.0, 0.2696], ["Ge", 0.25, 0.25, 0.2696], ["Ge", 0.0, 0.5, 0.2696], ["Ge", 0.25, 0.75, 0.2696], ["Ge", 0.5, 0.0, 0.2696], ["Ge", 0.75, 0.25, 0.2696], ["Ge", 0.5, 0.5, 0.2696], ["Ge", 0.75, 0.75, 0.2696], ["Ge", 0.125, 0.375, 0.2247], ["Ge", 0.375, 0.125, 0.2247], ["Ge", 0.125, 0.875, 0.2247], ["Ge", 0.375, 0.625, 0.2247], ["Ge", 0.625, 0.375, 0.2247], ["Ge", 0.875, 0.125, 0.2247], ["Ge", 0.625, 0.875, 0.2247], ["Ge", 0.875, 0.625, 0.2247], ["Ge", 0.0, 0.25, 0.1797], ["Ge", 0.25, 0.0, 0.1797], ["Ge", 0.0, 0.75, 0.1797], ["Ge", 0.25, 0.5, 0.1797], ["Ge", 0.5, 0.25, 0.1797], ["Ge", 0.75, 0.0, 0.1797], ["Ge", 0.5, 0.75, 0.1797], ["Ge", 0.75, 0.5, 0.1797], ["Ge", 0.125, 0.125, 0.1348], ["Ge", 0.375, 0.375, 0.1348], ["Ge", 0.125, 0.625, 0.1348], ["Ge", 0.375, 0.875, 0.1348], ["Ge", 0.625, 0.125, 0.1348], ["Ge", 0.875, 0.375, 0.1348], ["Ge", 0.625, 0.625, 0.1348], ["Ge", 0.875, 0.875, 0.1348], ["Ge", 0.9972, 0.0015, 0.0889], ["Ge", 0.256, 0.2484, 0.088], ["Ge", 0.0039, 0.4935, 0.0896], ["Ge", 0.2548, 0.7475, 0.089], ["Ge", 0.5041, 0.9976, 0.0844], ["Ge", 0.7539, 0.2451, 0.0886], ["Ge", 0.4933, 0.5028, 0.0913], ["Ge", 0.7476, 0.7534, 0.0913], ["Ge", 0.1238, 0.3664, 0.0424], ["Ge", 0.3871, 0.1349, 0.0383], ["Ge", 0.1326, 0.879, 0.0467], ["Ge", 0.3554, 0.6021, 0.0431], ["Ge", 0.6359, 0.3918, 0.0506], ["Ge", 0.8574, 0.1026, 0.0407], ["Ge", 0.6308, 0.8591, 0.0381], ["Ge", 0.8713, 0.6231, 0.0516], ["Ge", 0.0037, 0.2199, 0.0008], ["Ge", 0.2275, 0.0295, 0.9999], ["Ge", 0.0073, 0.7362, 0.0101], ["Ge", 0.2587, 0.4441, 0.9836], ["Ge", 0.5183, 0.2863, 0.9966], ["Ge", 0.7817, 0.9258, 0.9795], ["Ge", 0.5158, 0.6932, 0.0024], ["Ge", 0.7403, 0.5346, 0.997], ["O", 0.2161, 0.293, 0.702], ["O", 0.9694, 0.2507, 0.7673], ["O", 0.8642, 0.052, 0.7181], ["O", 0.1756, 0.4533, 0.6365], ["Zr", 0.3598, 0.6985, 0.713], ["O", 0.9354, 0.9795, 0.4835], ["Ta", 0.5699, 0.7803, 0.7673], ["O", 0.0079, 0.4304, 0.6956], ["O", 0.2222, 0.7032, 0.5976], ["O", 0.4626, 0.9112, 0.8948], ["Ta", 0.2457, 0.9824, 0.7768], ["O", 0.3025, 0.4367, 0.756], ["O", 0.9423, 0.8797, 0.6499], ["O", 0.1862, 0.6475, 0.7309], ["O", 0.6622, 0.4545, 0.8932], ["O", 0.0175, 0.6921, 0.8279], ["O", 0.3056, 0.7973, 0.4971], ["O", 0.253, 0.7508, 0.8897], ["O", 0.1667, 0.8234, 0.7934], ["Ta", 0.1555, 0.6473, 0.9276], ["O", 0.5033, 0.8845, 0.5892], ["O", 0.3308, 0.8704, 0.743], ["O", 0.4043, 0.2516, 0.5639], ["O", 0.9219, 0.3741, 0.5883], ["O", 0.8934, 0.8963, 0.8775], ["Zr", 0.6776, 0.5538, 0.8359], ["O", 0.8208, 0.0394, 0.9423], ["O", 0.0924, 0.5048, 0.8981], ["Ta", 0.8343, 0.064, 0.8829], ["O", 0.893, 0.4102, 0.8937], ["Zr", 0.0499, 0.3223, 0.6254], ["O", 0.8243, 0.4684, 0.8083], ["Ta", 0.7899, 0.016, 0.7671], ["O", 0.5804, 0.3144, 0.9433], ["O", 0.9561, 0.2772, 0.9505], ["Zr", 0.312, 0.9867, 0.6824], ["O", 0.0407, 0.5198, 0.7791], ["O", 0.0789, 0.8965, 0.5508], ["O", 0.8159, 0.6408, 0.868], ["O", 0.3088, 0.9782, 0.5577], ["O", 0.3542, 0.0437, 0.8222], ["Zr", 0.9131, 0.4018, 0.749], ["O", 0.9147, 0.8275, 0.9742], ["O", 0.6791, 0.6891, 0.794], ["O", 0.4876, 0.9803, 0.6711], ["O", 0.3196, 0.1272, 0.6451], ["O", 0.5052, 0.8772, 0.8094], ["Zr", 0.286, 0.1375, 0.5863], ["O", 0.2554, 0.5818, 0.8238], ["Ta", 0.5248, 0.838, 0.6467], ["Ta", 0.3733, 0.3893, 0.5332], ["Ta", 0.0661, 0.3251, 0.9054], ["O", 0.4984, 0.96, 0.4973], ["O", 0.3337, 0.5554, 0.6768], ["Ta", 0.8083, 0.8268, 0.6158], ["O", 0.7888, 0.2922, 0.498], ["O", 0.5052, 0.7128, 0.5343], ["Zr", 0.4787, 0.4601, 0.9157], ["O", 0.2235, 0.2098, 0.7934], ["Ta", 0.4167, 0.8695, 0.5356], ["O", 0.0729, 0.6162, 0.9805], ["O", 0.7812, 0.3903, 0.9797], ["Zr", 0.9954, 0.8783, 0.824], ["O", 0.4646, 0.4855, 0.5785], ["Zr", 0.9612, 0.521, 0.845], ["Ta", 0.3321, 0.2634, 0.7424], ["O", 0.9525, 0.4942, 0.4975], ["O", 0.5853, 0.4512, 0.7936], ["O", 0.1401, 0.011, 0.7288], ["Ta", 0.5168, 0.998, 0.8518], ["O", 0.1142, 0.0162, 0.8177], ["Zr", 0.916, 0.8633, 0.5285], ["O", 0.6707, 0.9084, 0.7518], ["Ta", 0.7613, 0.3462, 0.9223], ["Zr", 0.6161, 0.3014, 0.7579], ["Zr", 0.0977, 0.8235, 0.6046], ["O", 0.9383, 0.7445, 0.5851], ["Zr", 0.1832, 0.4687, 0.7022], ["O", 0.6313, 0.133, 0.4661], ["O", 0.3442, 0.0916, 0.7383], ["O", 0.8928, 0.8735, 0.7767], ["O", 0.1299, 0.1294, 0.4669], ["O", 0.537, 0.7511, 0.7068], ["O", 0.7063, 0.7008, 0.5985], ["O", 0.7515, 0.3678, 0.7288], ["O", 0.8012, 0.9316, 0.5715], ["O", 0.6901, 0.8676, 0.6554], ["O", 0.2336, 0.7605, 0.9687], ["O", 0.6815, 0.1465, 0.7756], ["Ta", 0.1478, 0.6532, 0.7902], ["O", 0.4722, 0.1534, 0.8728], ["O", 0.8171, 0.6106, 0.9529], ["O", 0.4686, 0.7595, 0.9548], ["O", 0.2903, 0.9856, 0.9505], ["O", 0.1954, 0.2195, 0.8764], ["O", 0.9762, 0.1639, 0.8808], ["O", 0.3833, 0.3777, 0.8692], ["O", 0.0032, 0.1752, 0.6562], ["O", 0.4846, 0.6665, 0.6218], ["O", 0.4401, 0.6531, 0.7713], ["O", 0.3047, 0.5433, 0.9389], ["O", 0.592, 0.5711, 0.9745], ["O", 0.8879, 0.0648, 0.8181], ["Ta", 0.5799, 0.6149, 0.5725], ["O", 0.1254, 0.643, 0.4698], ["Zr", 0.8393, 0.4201, 0.5362], ["O", 0.1423, 0.2316, 0.5847], ["O", 0.6948, 0.5083, 0.5499], ["O", 0.1109, 0.1177, 0.981], ["O", 0.1823, 0.3446, 0.9464], ["O", 0.6812, 0.0091, 0.856], ["Zr", 0.0459, 0.188, 0.8188], ["Ta", 0.8486, 0.7374, 0.9175], ["Ta", 0.3374, 0.2169, 0.8455], ["O", 0.348, 0.8114, 0.6633], ["O", 0.5021, 0.5713, 0.8603], ["O", 0.0497, 0.358, 0.8415], ["O", 0.4753, 0.4625, 0.4931], ["O", 0.4823, 0.2871, 0.7176], ["O", 0.7222, 0.8334, 0.9353], ["O", 0.8191, 0.7535, 0.494], ["Ta", 0.3389, 0.8356, 0.931], ["O", 0.2893, 0.3038, 0.4905], ["O", 0.4298, 0.2899, 0.798], ["O", 0.7457, 0.2075, 0.8915], ["O", 0.0184, 0.7272, 0.9096], ["Zr", 0.4091, 0.4889, 0.8099], ["O", 0.2529, 0.4763, 0.5554], ["Zr", 0.0134, 0.0244, 0.6822], ["Zr", 0.3133, 0.5627, 0.6108], ["O", 0.1565, 0.954, 0.6453], ["O", 0.4027, 0.3806, 0.9753], ["O", 0.638, 0.6193, 0.4623]]}, "structure_after_r2scan": {"lattice_angstrom": [[11.361, 0.0, 0.0], [0.0, 11.361, 0.0], [0.0, 0.0, 31.607]], "sites_fractional": [["Ge", 0.0201, 0.0326, 0.4446], ["Ge", 0.2275, 0.2323, 0.4451], ["Ge", 0.0191, 0.5316, 0.4493], ["Ge", 0.2339, 0.7329, 0.4502], ["Ge", 0.531, 0.0218, 0.4453], ["Ge", 0.7333, 0.2331, 0.4481], ["Ge", 0.5256, 0.5215, 0.4462], ["Ge", 0.7429, 0.7231, 0.4468], ["Ge", 0.1222, 0.3812, 0.4055], ["Ge", 0.3763, 0.1244, 0.4048], ["Ge", 0.127, 0.8778, 0.4065], ["Ge", 0.3769, 0.6284, 0.4055], ["Ge", 0.6267, 0.3743, 0.4041], ["Ge", 0.8768, 0.1339, 0.4021], ["Ge", 0.6344, 0.8726, 0.405], ["Ge", 0.8809, 0.6253, 0.401], ["Ge", 0.0012, 0.2575, 0.3584], ["Ge", 0.252, 0.9983, 0.3598], ["Ge", 0.0036, 0.7553, 0.3589], ["Ge", 0.2525, 0.5011, 0.3601], ["Ge", 0.4999, 0.2512, 0.3594], ["Ge", 0.7541, 0.001, 0.3591], ["Ge", 0.5012, 0.7533, 0.3599], ["Ge", 0.752, 0.498, 0.3588], ["Ge", 0.125, 0.125, 0.3145], ["Ge", 0.375, 0.375, 0.3145], ["Ge", 0.125, 0.625, 0.3145], ["Ge", 0.375, 0.875, 0.3145], ["Ge", 0.625, 0.125, 0.3145], ["Ge", 0.875, 0.375, 0.3145], ["Ge", 0.625, 0.625, 0.3145], ["Ge", 0.875, 0.875, 0.3145], ["Ge", 0.0, 0.0, 0.2696], ["Ge", 0.25, 0.25, 0.2696], ["Ge", 0.0, 0.5, 0.2696], ["Ge", 0.25, 0.75, 0.2696], ["Ge", 0.5, 0.0, 0.2696], ["Ge", 0.75, 0.25, 0.2696], ["Ge", 0.5, 0.5, 0.2696], ["Ge", 0.75, 0.75, 0.2696], ["Ge", 0.125, 0.375, 0.2247], ["Ge", 0.375, 0.125, 0.2247], ["Ge", 0.125, 0.875, 0.2247], ["Ge", 0.375, 0.625, 0.2247], ["Ge", 0.625, 0.375, 0.2247], ["Ge", 0.875, 0.125, 0.2247], ["Ge", 0.625, 0.875, 0.2247], ["Ge", 0.875, 0.625, 0.2247], ["Ge", 0.0, 0.25, 0.1797], ["Ge", 0.25, 0.0, 0.1797], ["Ge", 0.0, 0.75, 0.1797], ["Ge", 0.25, 0.5, 0.1797], ["Ge", 0.5, 0.25, 0.1797], ["Ge", 0.75, 0.0, 0.1797], ["Ge", 0.5, 0.75, 0.1797], ["Ge", 0.75, 0.5, 0.1797], ["Ge", 0.125, 0.125, 0.1348], ["Ge", 0.375, 0.375, 0.1348], ["Ge", 0.125, 0.625, 0.1348], ["Ge", 0.375, 0.875, 0.1348], ["Ge", 0.625, 0.125, 0.1348], ["Ge", 0.875, 0.375, 0.1348], ["Ge", 0.625, 0.625, 0.1348], ["Ge", 0.875, 0.875, 0.1348], ["Ge", 0.9968, 0.0016, 0.0897], ["Ge", 0.2541, 0.2514, 0.0889], ["Ge", 0.0016, 0.4959, 0.0906], ["Ge", 0.2525, 0.7484, 0.0897], ["Ge", 0.5032, 0.9991, 0.086], ["Ge", 0.751, 0.2446, 0.0885], ["Ge", 0.4898, 0.5034, 0.0913], ["Ge", 0.7462, 0.754, 0.0919], ["Ge", 0.1183, 0.3673, 0.044], ["Ge", 0.385, 0.136, 0.0404], ["Ge", 0.1298, 0.8782, 0.047], ["Ge", 0.3509, 0.6063, 0.0431], ["Ge", 0.6302, 0.39, 0.0507], ["Ge", 0.8581, 0.1019, 0.0409], ["Ge", 0.6257, 0.8614, 0.0397], ["Ge", 0.8673, 0.6219, 0.0518], ["Ge", 0.0058, 0.2179, 0.0043], ["Ge", 0.2281, 0.0299, 0.0037], ["Ge", 0.9995, 0.7409, 0.012], ["Ge", 0.2449, 0.4584, 0.9882], ["Ge", 0.5013, 0.2946, 0.9991], ["Ge", 0.7744, 0.9349, 0.9846], ["Ge", 0.5107, 0.6996, 0.0054], ["Ge", 0.7331, 0.5287, 0.0008], ["O", 0.192, 0.2926, 0.7035], ["O", 0.9427, 0.2587, 0.7701], ["O", 0.8411, 0.0601, 0.7185], ["O", 0.1556, 0.444, 0.6367], ["Zr", 0.3335, 0.7032, 0.7141], ["O", 0.9326, 0.9897, 0.4874], ["Ta", 0.5492, 0.7832, 0.7669], ["O", 0.9857, 0.4548, 0.7039], ["O", 0.1972, 0.6953, 0.6011], ["O", 0.4474, 0.906, 0.8926], ["Ta", 0.2144, 0.9858, 0.7773], ["O", 0.2777, 0.4382, 0.7572], ["O", 0.9185, 0.8827, 0.6513], ["O", 0.1618, 0.647, 0.7333], ["O", 0.6344, 0.4626, 0.8947], ["O", 0.9947, 0.6993, 0.8316], ["O", 0.3005, 0.7867, 0.4973], ["O", 0.2364, 0.7579, 0.8915], ["O", 0.1385, 0.8285, 0.7941], ["Ta", 0.1409, 0.6549, 0.9281], ["O", 0.4912, 0.8823, 0.5886], ["O", 0.2965, 0.8728, 0.7416], ["O", 0.4026, 0.2509, 0.5635], ["O", 0.9144, 0.3677, 0.5839], ["O", 0.8691, 0.8995, 0.8796], ["Zr", 0.6538, 0.561, 0.8378], ["O", 0.7975, 0.0451, 0.9439], ["O", 0.0729, 0.5116, 0.8998], ["Ta", 0.8107, 0.0672, 0.8849], ["O", 0.8721, 0.4106, 0.8977], ["Zr", 0.0469, 0.309, 0.6166], ["O", 0.799, 0.4716, 0.8131], ["Ta", 0.7682, 0.0205, 0.7676], ["O", 0.557, 0.316, 0.9448], ["O", 0.957, 0.2733, 0.9542], ["Zr", 0.2953, 0.989, 0.6823], ["O", 0.0133, 0.525, 0.7864], ["O", 0.0631, 0.9028, 0.5573], ["O", 0.7911, 0.6454, 0.8717], ["O", 0.3034, 0.9737, 0.5544], ["O", 0.3281, 0.0473, 0.822], ["Zr", 0.8857, 0.4114, 0.7534], ["O", 0.9047, 0.8336, 0.9773], ["O", 0.657, 0.6934, 0.7951], ["O", 0.4668, 0.9823, 0.6695], ["O", 0.2915, 0.1231, 0.6414], ["O", 0.4781, 0.882, 0.8067], ["Zr", 0.2834, 0.1325, 0.5812], ["O", 0.2328, 0.5877, 0.8254], ["Ta", 0.5049, 0.8367, 0.6459], ["Ta", 0.3657, 0.3878, 0.5328], ["Ta", 0.0528, 0.3316, 0.9092], ["O", 0.494, 0.9539, 0.4951], ["O", 0.3076, 0.5603, 0.6775], ["Ta", 0.7878, 0.8249, 0.6166], ["O", 0.7812, 0.2902, 0.4968], ["O", 0.5044, 0.7104, 0.5344], ["Zr", 0.4496, 0.4619, 0.9165], ["O", 0.1985, 0.2145, 0.7956], ["Ta", 0.4118, 0.864, 0.5329], ["O", 0.0642, 0.6201, 0.9821], ["O", 0.7699, 0.3863, 0.9779], ["Zr", 0.9703, 0.8828, 0.826], ["O", 0.4514, 0.4836, 0.5806], ["Zr", 0.938, 0.5265, 0.8501], ["Ta", 0.3068, 0.2655, 0.7444], ["O", 0.9429, 0.4954, 0.4958], ["O", 0.5608, 0.4552, 0.7957], ["O", 0.1048, 0.0236, 0.7333], ["Ta", 0.4939, 0.9996, 0.8505], ["O", 0.0906, 0.0205, 0.8209], ["Zr", 0.9035, 0.8712, 0.5303], ["O", 0.6507, 0.9109, 0.752], ["Ta", 0.7314, 0.351, 0.9219], ["Zr", 0.5909, 0.3046, 0.7597], ["Zr", 0.076, 0.8192, 0.6092], ["O", 0.9193, 0.7444, 0.5868], ["Zr", 0.1598, 0.468, 0.7023], ["O", 0.6271, 0.1292, 0.4657], ["O", 0.3167, 0.0933, 0.7386], ["O", 0.8695, 0.8788, 0.7777], ["O", 0.1283, 0.1279, 0.4671], ["O", 0.5127, 0.7537, 0.7074], ["O", 0.6902, 0.6913, 0.6036], ["O", 0.7254, 0.3743, 0.7319], ["O", 0.7784, 0.9282, 0.5719], ["O", 0.6689, 0.8675, 0.6561], ["O", 0.2195, 0.766, 0.9698], ["O", 0.6565, 0.1486, 0.7773], ["Ta", 0.1217, 0.656, 0.7924], ["O", 0.4461, 0.1507, 0.8744], ["O", 0.8074, 0.6115, 0.9562], ["O", 0.4577, 0.7601, 0.9572], ["O", 0.2945, 0.9873, 0.9546], ["O", 0.1747, 0.2234, 0.8798], ["O", 0.9521, 0.1621, 0.8825], ["O", 0.3596, 0.3794, 0.8705], ["O", 0.9922, 0.1754, 0.6528], ["O", 0.4638, 0.6671, 0.6219], ["O", 0.4177, 0.6553, 0.7714], ["O", 0.2907, 0.5506, 0.9397], ["O", 0.588, 0.5781, 0.9802], ["O", 0.8631, 0.0689, 0.8192], ["Ta", 0.5681, 0.6091, 0.5738], ["O", 0.1241, 0.6349, 0.4692], ["Zr", 0.8287, 0.4203, 0.5333], ["O", 0.1362, 0.2203, 0.5755], ["O", 0.6837, 0.5055, 0.5511], ["O", 0.1138, 0.1185, 0.9841], ["O", 0.1705, 0.3604, 0.9486], ["O", 0.6574, 0.0102, 0.8564], ["Zr", 0.0196, 0.1934, 0.8212], ["Ta", 0.8301, 0.7407, 0.9218], ["Ta", 0.3138, 0.2175, 0.8468], ["O", 0.3293, 0.8129, 0.663], ["O", 0.4757, 0.5756, 0.861], ["O", 0.0254, 0.3602, 0.8452], ["O", 0.4697, 0.4654, 0.4946], ["O", 0.4569, 0.2884, 0.7195], ["O", 0.7087, 0.8365, 0.9424], ["O", 0.817, 0.759, 0.4939], ["Ta", 0.33, 0.8372, 0.9332], ["O", 0.2843, 0.3021, 0.4904], ["O", 0.4062, 0.2915, 0.7997], ["O", 0.7212, 0.2117, 0.8909], ["O", 0.0001, 0.7328, 0.9127], ["Zr", 0.3853, 0.4947, 0.8108], ["O", 0.2423, 0.4698, 0.5564], ["Zr", 0.9904, 0.0291, 0.6831], ["Zr", 0.2963, 0.5592, 0.6116], ["O", 0.1341, 0.9439, 0.6524], ["O", 0.3871, 0.3904, 0.9786], ["O", 0.6419, 0.6134, 0.464]]}, "definitions": "The barrier for holes is the channel's valence edge less the insulator's, and that for electrons is the insulator's conduction edge less the channel's. By our own rule, the glass's valence edge passes over one filled level for every 20 anions, which in oxides usually puts it 0.2 to 0.7 eV under the highest, and with nitrogen can put it further. Its conduction edge passes over up to as many empty levels that are spread over fewer than ten atoms.", "run_times": ["r²SCAN and HSE06 on the channel's crystal in our DFT code (8 atoms): 44 s on 16 vCPUs (Intel Xeon).", "melt, quench and vibrations of the glass with PET-MAD, 6 runs (104 atoms): 978 to 2,252 s each on 4 vCPUs (AMD EPYC, Intel Xeon).", "r²SCAN relaxation of the glass in our DFT code, 6 runs (104 atoms): 138 to 628 s each on 16 vCPUs (AMD EPYC, Intel Xeon).", "levels of the glass in our DFT code, once with HSE06 and twice with dielectric-dependent PBE0, 6 runs (104 atoms): 210 to 450 s each on 16 vCPUs (AMD EPYC).", "melt and quench of the insulator on the channel with PET-MAD, 10 runs (221 atoms): 665 to 1,558 s each on 16 vCPUs (AMD EPYC, Intel Xeon).", "r²SCAN relaxation of the stack in our DFT code, 10 runs (221 atoms): 251 to 601 s each on 16 vCPUs (AMD EPYC, Intel Xeon)."]}